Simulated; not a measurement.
{"formula": "CuRh2O6", "space_group": "Pmn2_1", "property": "effective masses", "method": {"name": "r²SCAN without spin–orbit coupling or phonons, as the bare bands' conductivity masses, averaged over each edge's carriers at 300 K", "program": "The DFT code and BoltzTraP2 26.3.1", "known_error": "We have no test on magnets or on bands as narrow as its holes', whose masses depend strongly on the functional, and whose real carriers often hop as small polarons."}, "notes": ["A carrier's mass is the harmonic mean over directions.", "The distance to the next band is the least at one k-point, among the states within 0.1 eV of the edge.", "The moments are held in their order, which a real crystal may have lost at 300 K. Another order, even of nearly the same energy, can halve or double a heavy mass.", "The remaining notes are on the crystal's structure and ground state.", "The crystal's structure is within 0.1 Å of space group Pnnm.", "r²SCAN binds monovalent Cu in oxides too weakly against divalent Cu and the metal, by about 0.1 eV for each Cu atom in our test against measurement. So it makes Cu₂O unstable against CuO and Cu, though the real one is stable.", "r²SCAN can choose the wrong magnetic order, or give one to a crystal that really has none."], "caution": "Some of these results are doubtful; see the notes after them.", "structure": {"cell": {"a": 9.155, "b": 4.525, "c": 4.406}, "sites": [["Cu", "2a", 0, 0.2477, 0], ["Rh", "4b", 0.1668, 0.7474, 0.4995], ["O", "2a", 0, 0.5719, 0.2874], ["O", "2a", 0, 0.9287, 0.705], ["O", "4b", 0.1669, 0.065, 0.2079], ["O", "4b", 0.1675, 0.4315, 0.7874]], "relaxed_in": "r²SCAN", "starting_structure": "a calculated one from the Open Quantum Materials Database"}, "values": {"electron_mass_mₑ": 2.1, "electron_masses_by_direction_mₑ": {"along c": 2.1, "along b": 2.1, "along a": 2.1}, "electron_density_of_states_mass_mₑ": 6.7, "effective_density_of_conduction_states_at_300_K_per_cm3": 4.4e+20, "distance_to_the_next_conduction_band_of_its_spin_eV": 0.0, "hole_mass_mₑ": 4.5, "hole_masses_by_direction_mₑ": {"along c": 4.0, "along b": 4.8, "along a": 4.8}, "hole_density_of_states_mass_mₑ": 8.4, "effective_density_of_valence_states_at_300_K_per_cm3": 6.1e+20, "distance_to_the_next_valence_band_of_its_spin_eV": 0.0}, "ground_state": {"method": "r²SCAN", "program": "dft", "energy_above_hull_meV_per_atom": 62, "magnetic_order": "antiferromagnetic"}, "notes_on_the_results": {"notes": ["The gap of these bands, 0.13 eV, is well under HSE06's, 0.64, but HSE06 can overstate the gaps of such compounds, so either may be the nearer.", "The real crystal may be a metal, without these band edges.", "The magnetic cell is twice as large as the crystal's primitive cell. That folds the bands, so the next band can be the same one, brought from another wavevector.", "The remaining notes are on the crystal's structure and ground state.", "The crystal's relaxation began in space group P4_2/mnm with 18 atoms in the primitive cell, and didn't keep that symmetry.", "Without a U, the gap in r²SCAN of a compound with moments on an open d shell can be several times too narrow.", "The ground state leaves out spin–orbit coupling, which is strong on Rh, and can change or remove the moments, and with them the order and any gap."]}, "run_times": {"this_property": ["r²SCAN single point with band energies, 9 runs (36 atoms, 256 k-points, spin-polarised): from 71 s (bands at 1 k-point) to 9.8 min (bands at 231 k-points) on 16 vCPUs, summing to 37 min.", "BoltzTraP2, band interpolation and Boltzmann transport (36 atoms, 28 bands, 517 irreducible k-points): 23 s on 4 vCPUs (AMD EPYC).", "Together these used 10 vCPU-hours."]}}